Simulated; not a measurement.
{"formula": "Rb4Ag2SbP", "space_group": "Amm2", "property": "effective masses", "method": {"name": "r²SCAN+rVV10 without spin–orbit coupling or phonons, as the bare bands' conductivity masses, averaged over each edge's carriers at 300 K", "program": "The DFT code and BoltzTraP2 26.3.1", "known_error": "We have no test on bands as narrow as its holes', whose masses depend strongly on the functional, and whose real carriers often hop as small polarons, while in our tests the electrons' masses of 12 semiconductors were 8% off HSE06's."}, "notes": ["A carrier's mass is the harmonic mean over directions.", "The distance to the next band is the least at one k-point, among the states within 0.1 eV of the edge.", "Spin–orbit coupling on its heavy atoms can change the masses markedly.", "The remaining notes are on the crystal's structure and ground state.", "The gap in r²SCAN+rVV10 is typically 20 to 30% too narrow, by our tests."], "structure": {"cell": {"a": 6.299, "b": 10.586, "c": 8.095}, "sites": [["Rb", "4d", 0, 0.1638, 0], ["Rb", "4e", 0.5, 0.1758, 0.289], ["Ag", "4c", 0.2671, 0, 0.6694], ["Sb", "2a", 0, 0, 0.4103], ["P", "2b", 0.5, 0, 0.9102]], "relaxed_in": "r²SCAN+rVV10", "starting_structure": "a calculated one from the Open Quantum Materials Database"}, "values": {"electron_mass_mₑ": 0.43, "electron_masses_by_direction_mₑ": {"along a": 0.24, "along b": 0.62, "along c": 0.86}, "electron_density_of_states_mass_mₑ": 0.51, "effective_density_of_conduction_states_at_300_K_per_cm3": 9e+18, "conduction_bottom_at": "Γ", "distance_to_the_next_conduction_band_eV": 0.2, "hole_mass_mₑ": 3.6, "hole_masses_by_direction_mₑ": {"along c": 2.2, "along a": 4.1, "along b": 7.0}, "hole_density_of_states_mass_mₑ": 5.0, "effective_density_of_valence_states_at_300_K_per_cm3": 2.8e+20, "valence_top_at": "Γ", "distance_to_the_next_valence_band_eV": 0.26}, "ground_state": {"method": "r²SCAN+rVV10", "program": "dft", "energy_above_hull_meV_per_atom": 8, "magnetic_order": "none"}, "run_times": {"this_property": ["r²SCAN+rVV10 single point with band energies (8 atoms, 36 k-points, bands at 42 k-points): 23 s on 4 vCPUs (Intel Xeon).", "r²SCAN+rVV10 single point with band energies, 5 runs (8 atoms, 36 k-points): from 8 s to 26 s (both of those: bands at 320 k-points) on 16 vCPUs, summing to 83 s.", "BoltzTraP2, band interpolation and Boltzmann transport (8 atoms, 6 bands, 694 irreducible k-points): 28 s on 4 vCPUs (Intel Xeon).", "Together these used 26 vCPU-minutes."]}}